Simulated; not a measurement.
{"formula": "CaV4O10", "space_group": "Pmm2", "property": "effective masses", "method": {"name": "r²SCAN+U without spin–orbit coupling or phonons, as the bare bands' conductivity masses, averaged over each edge's carriers at 300 K", "program": "The DFT code and BoltzTraP2 26.3.1"}, "notes": ["A carrier's mass is the harmonic mean over directions.", "The distance to the next band is the least at one k-point, among the states within 0.1 eV of the edge.", "The moments are held in their order, which a real crystal may have lost at 300 K. Another order, even of nearly the same energy, can halve or double a heavy mass.", "Values are capped at 50 mₑ. A heavier mass is only rough, and the interpolation's noise can make it far too light.", "These masses can depend strongly on the U, and with the same U two codes differed by a quarter in one of our tests. Real carriers in such a crystal may hop as small polarons, which are left out.", "The remaining notes are on the crystal's structure and ground state.", "r²SCAN+U can choose the wrong magnetic order, or give one to a crystal that really has none.", "A U can give moments to a compound with one d electron that really has none, as it does the metal SrVO₃, and VO₂, whose ions really pair."], "caution": "Some of these results are doubtful; see the notes after them.", "values": {"electron_mass_mₑ": 5.3, "electron_masses_by_direction_mₑ": {"along a": 1.8, "along c": "over 50", "along b": "over 50"}, "electron_density_of_states_mass_mₑ": 7.9, "effective_density_of_conduction_states_at_300_K_per_cm3": 5.6e+20, "distance_to_the_next_conduction_band_of_its_spin_eV": 0.42, "hole_mass_mₑ": 10, "hole_masses_by_direction_mₑ": {"along a": 3.9, "along b": 34, "along c": "over 50"}, "hole_density_of_states_mass_mₑ": 8.9, "effective_density_of_valence_states_at_300_K_per_cm3": 6.7e+20, "distance_to_the_next_valence_band_of_its_spin_eV": 0.2}, "structure": {"cell": {"a": 3.578, "b": 11.288, "c": 4.812}, "sites": [["Ca", "1a", 0, 0, 0], ["V", "2g", 0, 0.3491, 0.2212], ["V", "2h", 0.5, 0.1553, 0.4619], ["O", "1b", 0, 0.5, 0.3264], ["O", "1c", 0.5, 0, 0.3101], ["O", "2g", 0, 0.1768, 0.3202], ["O", "2g", 0, 0.3501, 0.8943], ["O", "2h", 0.5, 0.1276, 0.7979], ["O", "2h", 0.5, 0.3217, 0.3336]], "relaxed_in": "r²SCAN+U (U = 1 eV on V)", "starting_structure": "a calculated one from the Alexandria database"}, "ground_state": {"method": "r²SCAN+U", "program": "dft", "energy_above_hull_meV_per_atom": 37, "magnetic_order": "antiferromagnetic"}, "notes_on_the_results": {"notes": ["Electrons: 1.83 mₑ along a, 57 along c and 450 along b, with a harmonic mean of 5.29. Their density-of-states mass, with all bands and valleys, is 7.94 mₑ. At the edge's own wavevector, the next band of its spin lies 0.58 eV higher. Among the states within 0.1 eV of the edge, that vertical distance falls to about 0.42 eV.", "Holes: 3.94 mₑ along a, 33.7 along b and 65 along c, with a harmonic mean of 10.0. Their density-of-states mass, with all bands and valleys, is 8.90 mₑ. At the edge's own wavevector, the next band of its spin lies 0.44 eV lower. Among the states within 0.1 eV of the edge, that vertical distance falls to about 0.20 eV.", "The gap of these bands, 0.32 eV, is well under HSE06's, 1.65, but HSE06 can overstate the gaps of such compounds, so either may be the nearer.", "The real crystal may be a metal, without these band edges.", "The magnetic cell is twice as large as the crystal's primitive cell. That folds the bands, so the next band can be the same one, brought from another wavevector.", "The remaining notes are on the crystal's structure and ground state.", "Learned potentials relaxed some other structures of this formula and put them higher, and DFT didn't calculate them, so one may still be lower."], "on_the_method": {"known_error": "We have no test on magnets or on bands as narrow as its electrons' and holes', whose masses depend strongly on the functional and the U, and whose real carriers often hop as small polarons."}}, "run_times": {"this_property": ["r²SCAN+U single point with band energies, 6 runs (30 atoms, 256 k-points, spin-polarised): from 1.9 min (bands at 1 k-point) to 8.3 min (bands at 320 k-points) on 16 vCPUs (AMD EPYC), summing to 31 min.", "BoltzTraP2, band interpolation and Boltzmann transport (30 atoms, 8 bands, 415 irreducible k-points): 10 s on 4 vCPUs (AMD EPYC).", "Together these used 8.4 vCPU-hours."]}}